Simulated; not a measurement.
{"formula": "FeCoGa2", "space_group": "I4/mmm", "property": "orbital make-up of the electronic states", "method": {"name": "r²SCAN, with Löwdin's projections of the states", "program": "our DFT code", "known_error": "In our tests on 61 crystals, our DFT code and VASP agreed within 0.05 eV on a centre and 1 point on a share nine times in ten, but another choice of orbitals often changes a share by 10 to 60% of itself, and typically moves a centre by 0.1 eV, or by 0.3 for an early metal's d and 0.7 for a metal's p."}, "notes": ["Our DFT code projects the states on free atoms' orbitals, made orthogonal by Löwdin's method, and our own script averages over energy, so counts and shares are approximate.", "A shell's centre is the mean energy of the middle 80% of its filled states, over all its element's atoms, and its marks are the means around their 10% and 90% points. Its count includes its share of the bonds, so a formally empty shell has one too.", "Energies are from the Fermi level, and states are counted down to −12 eV, or −17 for Ga 4s and Ga 4p. A shell may have gaps between its marks, so its centre is a mean and needn't be a level. Weight in a distant band can pull a mark far out, and the centre too.", "Densities of states are of both spins, and are converged to about 5%, except beside narrow peaks and in dips. Those at the Fermi level are averaged over about 0.1 eV, so beside a steep edge they take in its tail.", "The rest of the states lies in shells that aren't named, such as most elements' outer s, or in no orbital, as between the atoms. Most metals' empty p shells aren't projected on, so their neighbours' counts and shares take in part of that weight.", "The remaining notes are on the crystal's structure and ground state.", "r²SCAN puts the magnetic metals Cr, Fe and Co too low in energy beside many of their compounds, so one that has been made can seem unstable, most of all where that element is among its competing phases.", "r²SCAN can give a metal moments that are too large, or that the real one lacks, and can choose the wrong order."], "caution": "The crystal's structure or ground state is in some doubt; see the notes after the results.", "structure": {"cell": {"a": 3.906, "c": 6.382}, "sites": [["Fe", "2a", 0, 0, 0], ["Co", "2b", 0, 0, 0.5], ["Ga", "4d", 0, 0.5, 0.25]], "relaxed_in": "r²SCAN", "starting_structure": "a calculated one from the Alexandria database"}, "values": {"filled_shells": {"Fe 3d": {"electrons_per_atom": 6.9, "centre_eV": -2.61, "lower_mark_eV": -4.7, "upper_mark_eV": -0.8}, "Co 3d": {"electrons_per_atom": 8.0, "centre_eV": -1.91, "lower_mark_eV": -3.9, "upper_mark_eV": -0.8}, "Ga 4s": {"electrons_per_atom": 1.1, "centre_eV": -7.9, "lower_mark_eV": -11.0, "upper_mark_eV": -4.0}, "Ga 4p": {"electrons_per_atom": 2.4, "centre_eV": -4.69, "lower_mark_eV": -9.3, "upper_mark_eV": -1.6}}, "states_at_the_fermi_level_per_eV_per_atom": 0.29, "mean_states_per_eV_per_atom_in_ranges_from_the_fermi_level": {"−1.5 to 0 eV": 0.93, "−0.3 to 0 eV": 0.28, "0 to 0.3 eV": 0.3, "0 to 1.5 eV": 0.59}, "shares_at_the_fermi_level_percent": {"Co 3d": 45, "Fe 3d": 35, "Ga 4p": 15, "Ga 4s": 1, "the rest": 4}, "states_at_the_fermi_level_per_eV_per_atom_of_its_element": {"Fe 3d": 0.41, "Co 3d": 0.52, "Ga 4s": 0.008, "Ga 4p": 0.087}}, "ground_state": {"method": "r²SCAN", "program": "our DFT code", "energy_above_hull_meV_per_atom": 103, "magnetic_order": "antiferromagnetic"}, "notes_on_the_results": {"notes": ["Within 1.5 eV of the Fermi level the density of states, per eV and atom and averaged over about 0.1 eV, is highest (1.71) at −1.25 eV. It stays above half of that from −2.28 to −0.93 eV, which reaches beyond those 1.5 eV. Within 1.5 eV of the Fermi level it is lowest (0.28) at −0.15 eV.", "The remaining notes are on the crystal's structure and ground state.", "The crystal's relaxation began in space group Fm-3m with 4 atoms in the primitive cell, and didn't keep that symmetry.", "Another structure of this formula, one from the Materials Project in space group P4/mmm, lies 11 meV per atom below the crystal.", "Against the structure on which the magnetic orders were first compared, the lowest one's relaxation strains the crystal by up to 10.0%."]}, "run_times": {"this_property": ["Our DFT code, r²SCAN single point with density of states, 2 runs (8 atoms, 3,179-point k-mesh for the density of states, spin-polarised): 20 s (486 k-points) and 36 s (1,764 k-points) on 16 vCPUs (AMD EPYC)."]}}